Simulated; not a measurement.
{"formula": "Pd(NO3)2·2H2O", "space_group": "P2_1/c", "property": "electric field gradients and quadrupole couplings", "method": {"name": "r²SCAN+rVV10", "program": "dft", "known_error": "In our tests on 74 crystals, 83 quadrupole couplings of various elements lay typically 10% from the measured ones, and within 25% four times in five, though small ones can be far off."}, "notes": ["The gradients are for atoms at rest. Vzz is the tensor's principal value of largest size. A coupling is the size of eQVzz/h, for the isotope's tabulated quadrupole moment Q (Stone, IAEA, INDC(NDS)-0833, 2021). A site's number counts its element's sites in the structure's order.", "Our tests had no ²H, and no ¹⁴N in a molecule. Where water or a CH₃, NH₃ or NH₄ group turns, a measured coupling is an average, and can be far smaller.", "The remaining notes are on the crystal's structure and ground state.", "In a crystal of molecules, the gap in r²SCAN+rVV10 was typically 35 to 45% narrower than by G₀W₀ in our tests."], "caution": "Some of these results are doubtful; see the notes after them.", "structure": {"cell": {"a": 5.542, "b": 5.258, "c": 10.093, "beta": 97.02}, "sites": [["Pd", "2a", 0, 0, 0], ["N", "4e", 0.2388, 0.2288, 0.7231], ["H", "4e", 0.2614, 0.5994, 0.0415], ["H", "4e", 0.4236, 0.6672, 0.5942], ["O", "4e", 0.157, 0.0973, 0.283], ["O", "4e", 0.1898, 0.214, 0.5917], ["O", "4e", 0.3016, 0.7241, 0.5208], ["O", "4e", 0.3694, 0.0572, 0.7748]], "relaxed_in": "r²SCAN+rVV10", "starting_structure": "a calculated one from the Materials Project"}, "values": {"sites": {"Pd": {"Vzz_1e21_V_per_m2": null}, "N": {"Vzz_1e21_V_per_m2": 1.49, "asymmetry": 0.52, "Vzz_axis": "towards a neighbouring O", "isotope": "14N", "quadrupole_coupling_size_MHz": 0.736, "highest_NQR_line_MHz": 0.647}, "H1": {"Vzz_1e21_V_per_m2": 3.34, "asymmetry": 0.12, "isotope": "2H", "quadrupole_coupling_size_MHz": 0.231, "highest_NQR_line_MHz": 0.18}, "H2": {"Vzz_1e21_V_per_m2": 3.21, "asymmetry": 0.13, "isotope": "2H", "quadrupole_coupling_size_MHz": 0.222, "highest_NQR_line_MHz": 0.174}, "O1": {"Vzz_1e21_V_per_m2": -20.7, "asymmetry": 0.9, "isotope": "17O", "quadrupole_coupling_size_MHz": 12.8, "highest_NQR_line_MHz": 3.44}, "O2": {"Vzz_1e21_V_per_m2": 21.5, "asymmetry": 0.16, "isotope": "17O", "quadrupole_coupling_size_MHz": 13.3, "highest_NQR_line_MHz": 3.96}, "O3": {"Vzz_1e21_V_per_m2": -12.8, "asymmetry": 0.48, "isotope": "17O", "quadrupole_coupling_size_MHz": 7.92, "highest_NQR_line_MHz": 2.28}, "O4": {"Vzz_1e21_V_per_m2": 20.8, "asymmetry": 0.84, "isotope": "17O", "quadrupole_coupling_size_MHz": 12.8, "highest_NQR_line_MHz": 3.48}}}, "ground_state": {"method": "r²SCAN+rVV10", "program": "dft", "energy_above_hull_meV_per_atom": 5, "magnetic_order": "none"}, "notes_on_the_results": {"notes": ["In 10²¹ V/m², Vzz comes out as −25.3 (asymmetry 0.23) at Pd. That isn't given as a value, since it's what is left of large parts that cancel, on which our codes have disagreed.", "By Löwdin's projections, N's p orbital along the axis of Vzz holds 0.98 electrons, and the two across it 1.07 each on average. These counts move charge from anions to cations, so they compare only between sites with like neighbours, and to about 0.03 electron. In our tests an imbalance of under 0.2 electron followed the gradient poorly.", "Where the asymmetry is near 1, Vzz's sign and axis say little."]}, "run_times": {"this_property": ["r²SCAN+rVV10 single point with electric field gradients (30 atoms, 144 k-points): 12 s on 16 vCPUs (Intel Xeon).", "r²SCAN+rVV10 single point (30 atoms, 144 k-points): 22 s on 16 vCPUs (Intel Xeon).", "Together these used 9.1 vCPU-minutes."]}}